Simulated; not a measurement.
{"formula": "Ti9O17", "space_group": "P-1", "property": "relaxed structure and formation energy", "method": {"name": "r²SCAN+U (U = 1.4 eV on Ti)", "program": "dft", "known_error": "On oxides and halides with a U in our tests, it missed measured formation enthalpies by 0.03 eV per atom and volumes by 1% on average. Its competing phases and elements may have used any of our builds. Put on one zero, their energies agreed within 0.13 meV per atom in nine of ten, but about one magnetic run in fifty ended in another state."}, "notes": ["A learned potential took the relaxation's first steps, and DFT finished it. No distortion of lower symmetry was looked for, except any that an order of spins or orbitals brings, so the crystal may be unstable against one.", "The hull is built from a list of measured and predicted phases of these elements, in the same method. Most of those were relaxed by a learned potential and then loosely by DFT, which in a few left the potential's cell as it was.", "The energies of the metals with a U, and of O₂, F₂ and Cl₂, each have a shift that is fitted to measured formation enthalpies.", "A label such as Ti1 counts that element's sites, in the structure's order.", "The formation energy is relative to Ti's fitted energy and O₂'s fitted energy.", "Our list of phases has no other structure of this formula, so none was compared.", "In our tests on six oxides and oxyhalides of Ti or V with one d electron, the gap in r²SCAN with a U was 0.1 to 0.7 eV too narrow in three, but about 0.8 too wide in the three whose measured gaps are only 0.1 to 0.2 eV.", "r²SCAN+U can choose the wrong magnetic order, or give one to a crystal that really has none.", "A U can give moments to a compound with one d electron that really has none, as it does the metal SrVO₃, and VO₂, whose ions really pair."], "caution": "Some of these results are doubtful; see the notes after them.", "structure": {"cell": {"a": 5.552, "b": 7.138, "c": 14.78, "alpha": 96.51, "beta": 90.69, "gamma": 108.36}, "sites": [["Ti", "1a", 0, 0, 0], ["Ti", "1c", 0, 0.5, 0], ["Ti", "2i", 0.1576, 0.399, 0.7749], ["Ti", "2i", 0.1652, 0.9017, 0.7738], ["Ti", "2i", 0.252, 0.4093, 0.3385], ["Ti", "2i", 0.2609, 0.9103, 0.3436], ["Ti", "2i", 0.2964, 0.3107, 0.5418], ["Ti", "2i", 0.3032, 0.8104, 0.5451], ["Ti", "2i", 0.4192, 0.8027, 0.1174], ["Ti", "2i", 0.4274, 0.3, 0.1101], ["O", "2i", 0.0384, 0.8224, 0.4543], ["O", "2i", 0.0416, 0.1144, 0.7281], ["O", "2i", 0.0503, 0.6304, 0.1252], ["O", "2i", 0.0944, 0.7578, 0.6432], ["O", "2i", 0.1294, 0.2881, 0.0368], ["O", "2i", 0.1412, 0.6156, 0.3065], ["O", "2i", 0.1985, 0.2629, 0.2241], ["O", "2i", 0.2111, 0.0278, 0.8933], ["O", "2i", 0.2851, 0.686, 0.8049], ["O", "2i", 0.2948, 0.0157, 0.0788], ["O", "2i", 0.2924, 0.5317, 0.4772], ["O", "2i", 0.3481, 0.1882, 0.4051], ["O", "2i", 0.351, 0.6625, 0.987], ["O", "2i", 0.384, 0.449, 0.658], ["O", "2i", 0.4663, 0.1131, 0.5694], ["O", "2i", 0.4576, 0.413, 0.8439], ["O", "2i", 0.4885, 0.9487, 0.2495]], "relaxed_in": "r²SCAN+U (U = 1.4 eV on Ti)", "before_relaxation": {"source": "a measured one from the Crystallography Open Database", "space_group": "P-1", "cell": {"a": 5.524, "b": 7.142, "c": 14.747, "alpha": 96.62, "beta": 90.42, "gamma": 108.53}, "sites": [["Ti", "1a", 0, 0, 0], ["Ti", "1c", 0, 0.5, 0], ["Ti", "2i", 0.1608, 0.399, 0.7714], ["Ti", "2i", 0.1679, 0.9041, 0.7729], ["Ti", "2i", 0.2513, 0.4078, 0.3403], ["Ti", "2i", 0.2576, 0.9068, 0.3432], ["Ti", "2i", 0.2985, 0.3091, 0.5403], ["Ti", "2i", 0.3074, 0.8117, 0.5438], ["Ti", "2i", 0.4142, 0.7978, 0.1147], ["Ti", "2i", 0.4215, 0.2992, 0.1142], ["O", "2i", 0.0441, 0.8238, 0.4561], ["O", "2i", 0.0504, 0.1142, 0.7294], ["O", "2i", 0.0591, 0.6345, 0.126], ["O", "2i", 0.1048, 0.7596, 0.643], ["O", "2i", 0.1262, 0.287, 0.0373], ["O", "2i", 0.1377, 0.6116, 0.3063], ["O", "2i", 0.1978, 0.2612, 0.2237], ["O", "2i", 0.2251, 0.0331, 0.8945], ["O", "2i", 0.2859, 0.6862, 0.8065], ["O", "2i", 0.2919, 0.013, 0.0793], ["O", "2i", 0.2928, 0.5362, 0.4772], ["O", "2i", 0.3493, 0.1921, 0.4057], ["O", "2i", 0.3573, 0.6667, 0.9898], ["O", "2i", 0.3834, 0.4486, 0.6588], ["O", "2i", 0.4573, 0.1075, 0.5697], ["O", "2i", 0.4596, 0.4133, 0.8455], ["O", "2i", 0.4801, 0.9419, 0.2434]]}}, "values": {"formation_energy_eV_per_atom": -3.271, "energy_above_hull_meV_per_atom": 5, "band_gap_eV": 0.61, "gap_is_direct": false, "least_direct_gap_eV": 0.65, "density_g_per_cm3": 4.23, "volume_Å3_per_atom": 10.61, "magnetic_order": "antiferromagnetic", "kind_of_order_is_decided_in_this_method": true, "net_moment_μB_per_formula_unit": 0.0, "dimensions_of_bonding": 3, "is_polar": false, "nearest_neighbours_Å": {"Ti–O": 1.81}, "neighbours": {"Ti1, Ti2, Ti3, Ti4, Ti5, Ti6 and Ti10": "6 O at 1.85 to 2.15 Å [TiO₆ octahedron, uneven bonds, angles 78 to 102°]", "Ti7": "6 O at 1.81 to 2.24 Å [TiO₆ octahedron, uneven bonds, angles 76 to 104°]", "Ti8 and Ti9": "6 O at 1.86 to 2.15 Å [TiO₆ octahedron, uneven bonds, angles 75 to 106°]", "O1, O2, O3, O4, O5, O6, O8, O9, O10, O13, O16 and O17": "3 Ti at 1.81 to 2.10 Å", "O7 and O14": "3 Ti at 1.85 to 2.15 Å", "O11 and O12": "4 Ti at 1.94 to 2.24 Å", "O15": "4 Ti at 2.00 to 2.15 Å"}, "shortest_distances_of_other_pairs_Å": {"Ti–Ti": 2.89}, "lowest_mixture_of_other_formulas": [{"formula": "TiO2", "space_group": "I4_1/amd", "share_of_atoms": 0.692, "formation_energy_eV_per_atom": -3.301, "structure_is_from": "the Materials Project"}, {"formula": "Ti3O5", "space_group": "Cmc2_1", "share_of_atoms": 0.308, "formation_energy_eV_per_atom": -3.22, "structure_is_from": "our own calculations"}], "energy_above_that_mixture_meV_per_atom": 5}, "measured": ["Measured at an unlisted temperature: a = 5.524 Å, b = 7.142 Å, c = 14.747 Å, α = 96.62°, β = 90.42° and γ = 108.53° (Journal of Solid State Chemistry, 1982; COD 1008198). The relaxed volume is 0.8% larger. In the measured cell, the relaxed fractional coordinates put every atom within 0.11 Å of its measured place.", "Measured: volume 10.45 Å³/atom (diffraction).", "Measured: volume 10.53 Å³/atom (diffraction)."], "notes_on_the_results": {"notes": ["Through its 6 O, each Ti shares a face with 0 to 1 Ti, edges with 2 to 3 Ti, and corners with 7 to 8 Ti (Ti–O–Ti 120 to 141°).", "The TiO₂ in the mixture lies 8 meV per atom below its usual form, which is in space group P4_2/mnm (COD 9001681).", "The Ti₃O₅ in the mixture lies 24 meV per atom below a measured form, which is in space group C2/m (COD 2310725).", "The relaxed crystal is itself among the listed phases, one from the Materials Project, and the Materials Project or the COD lists a sample in its space group.", "Occupations of the d shells' natural orbitals, out of 1 for each spin, with U = 1.4 eV on Ti: Ti1, 0.30 × 2, 0.16 × 2, 0.13 in both spins; Ti2, 0.30, 0.29, 0.16 × 2, 0.15 in both spins; Ti3, majority 0.30 × 2, 0.17 × 2, 0.14 and minority 0.30, 0.28, 0.17 × 2, 0.13; Ti4, majority 0.30, 0.29, 0.22, 0.16, 0.15 and minority 0.29, 0.28, 0.16, 0.15, 0.14. Other sites are left out.", "The electrons with a U may settle in several states, and this is the lowest that a search found in this cell.", "The band gap is indirect, from the zone-boundary point k = (0, 0.5, 0) to the zone-boundary point k = (0.5, 0, 0). The least direct gap lies at the zone-boundary point k = (0.5, 0, 0). Here k is in the reciprocal axes of the conventional cell."]}, "run_times": {"relaxation_and_ground_state": ["The learned potential PET-MAD, first guess at the structure, which DFT may not use (52 atoms): 19 s on 4 vCPUs (AMD EPYC).", "r²SCAN+U single point, 34 runs: from 12 s (52 atoms, 40 k-points, light settings) to 3.8 min (104 atoms, 48 k-points, spin-polarised) on 16 vCPUs, summing to 57 min.", "r²SCAN+U single point, 3 runs (52 atoms, spin-polarised): from 34 s to 93 s (both of those: 12 k-points, light settings) on 4 vCPUs, summing to 3.2 min.", "r²SCAN+U single point, 2 runs (52 atoms, spin-polarised): 6 s (80 k-points) and 7 s (96 k-points) on one H100 GPU.", "r²SCAN+U search for the lowest filling of the orbitals (52 atoms, 6 k-points, spin-polarised, light settings): 6.0 min on 16 vCPUs (Intel Xeon).", "r²SCAN+U search for the lowest filling of the orbitals (52 atoms, 6 k-points, spin-polarised, light settings): 2.5 min on 4 vCPUs (Intel Xeon 6975P-C).", "r²SCAN+U relaxation, 3 runs (52 atoms): from 4 s (80 k-points, 2 steps) to 18 s (80 k-points, spin-polarised, 16 steps) on one H100 GPU, summing to 27 s.", "r²SCAN+U single point, 13 runs (spin-polarised, light settings): from 2.0 min (52 atoms, 40 k-points) to 6.7 min (104 atoms, 24 k-points) on 16 vCPUs (AMD EPYC), summing to 56 min.", "r²SCAN+U single point (104 atoms, 40 k-points, spin-polarised): 7.5 min on 32 vCPUs (AMD EPYC).", "r²SCAN+U single point with band energies, 2 runs (52 atoms, 80 k-points, spin-polarised): 2.5 min (bands at 45 k-points) and 5.5 min (bands at 156 k-points) on 16 vCPUs (AMD EPYC).", "Together these used 38 vCPU-hours and 40 s of an H100."]}}